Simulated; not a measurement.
{"series": "Core levels after adsorption of light diatomic gases on fluorinated monoclinic HfO₂(001), with 7.6 bridging F per nm²", "what_changes": "the molecule", "about": "These values are gathered from the members' own records, and the series may have further members that aren't given here. A pair of members is compared in the methods that have both. The methods disagree on it if two put it in opposite orders, each by more than any stated margin, and it's otherwise too close to tell if one is within that margin. Signs are counted likewise. A percentage is null where the mean size is within the margin. Agreement between methods doesn't show that they're right.", "quantities": [{"quantity": "shift from the substrate's own line, of a surface atom that the species has changed, in eV", "methods_and_checks": ["Plane-wave PAW DFT in VASP 6.6.1, as the difference of total energies with and without a core hole, corrected on a surface for the hole's periodic images. Each functional takes the same structure, which r²SCAN+rVV10 in our DFT code relaxed, mostly from a learned potential's proposal. Each element's binding energies are tied to one measured line, so the functionals' agreement on their size shows little, and it's their changes between members that test them. The runs have a frozen core, and on our test molecules r²SCAN's 2p shifts of Al, Si, P and S were on average 6 to 7% larger than all-electron PySCF's, by up to 0.6 eV, and some metals' were off by as large a share or more. A small shift whose initial- and final-state parts nearly cancel can be off by a larger one. A member with unlike atoms of an element gives the sort that its note names. Unless the quantity names an element, that atom can be of another element from one member to the next, as the one that binds comes first. Outside metals each face has its own zero, its vacuum level, so a change of binding energy between faces includes that of their potentials, and spectra wouldn't show it as it stands. Members can differ in their site and coverage, and their own records have the known errors."], "members": [{"member": "N2", "note": "4f7/2 of surface Hf bonded to 4 O and 2 F, and to N of the species; its sort is unchecked against measurements", "r²SCAN": 0.22, "HSE06": 0.23, "PBEsol": 0.22}, {"member": "CO", "note": "4f7/2 of surface Hf bonded to 4 O and 2 F, and to C of the species; its sort is unchecked against measurements", "r²SCAN": 0.16, "HSE06": 0.16, "PBEsol": 0.16}], "agreement": {"margin": 0.1, "all methods": {"on_each_member's_sign": {"agree": 2, "disagree": 0}, "on_each_pair's_order": {"agree": 0, "disagree": 0, "too_close_to_tell": 1}}, "HSE06 against r²SCAN": {"on_each_member's_sign": {"agree": 2, "disagree": 0}, "on_each_pair's_order": {"agree": 0, "disagree": 0, "too_close_to_tell": 1}, "mean_difference": 0.005, "mean_absolute_difference_as_percent_of_the_mean_size": 2.6, "mean_absolute_difference_in_changes_between_members_as_percent_of_their_mean_size": null}, "PBEsol against r²SCAN": {"on_each_member's_sign": {"agree": 2, "disagree": 0}, "on_each_pair's_order": {"agree": 0, "disagree": 0, "too_close_to_tell": 1}, "mean_difference": 0.0, "mean_absolute_difference_as_percent_of_the_mean_size": 0.0, "mean_absolute_difference_in_changes_between_members_as_percent_of_their_mean_size": null}}}]}